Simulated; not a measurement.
{"formula": "Ca3CrN4", "space_group": "Pnma", "property": "band gap", "method": {"name": "HSE06, without phonons or spin–orbit coupling, but for the values that name the coupling", "program": "dft", "known_error": "In our tests on eight compounds of Cr, Fe, Co or Ni without moments, HSE06's gap was always wider than the measured one, by 0.5 to 2.3 eV, about as much as it lay above plain r²SCAN's."}, "values": {"band_gap_eV": 2.55, "gap_type": "direct", "valence_top_at": "Γ", "conduction_bottom_at": "Γ", "least_direct_gap_eV": 2.55, "band_gap_with_spin_orbit_eV": 2.55}, "structure": {"cell": {"a": 7.024, "b": 8.342, "c": 7.388}, "sites": [["Ca", "4c", 0.1451, 0.25, 0.0559], ["Ca", "8d", 0.0583, 0.5442, 0.28], ["Cr", "4c", 0.2127, 0.25, 0.5089], ["N", "4c", 0.1925, 0.25, 0.7454], ["N", "4c", 0.4879, 0.25, 0.0826], ["N", "8d", 0.1686, 0.5773, 0.9488]], "relaxed_in": "r²SCAN", "starting_structure": "a calculated one from the Alexandria database"}, "ground_state": {"method": "r²SCAN", "program": "dft", "energy_above_hull_meV_per_atom": 61, "band_gap_eV": 1.76, "magnetic_order": "none"}, "notes_on_the_results": {"notes": ["Spin–orbit coupling doesn't change the gap in r²SCAN on this structure, and so is taken not to change HSE06's.", "The remaining notes are on the crystal's structure and ground state.", "The crystal lies 61 meV per atom above another structure of this formula, one built by analogy with a form of Sr₃CrN₄, in space group Pbca."]}, "run_times": {"this_property": ["HSE06 single point with band energies (32 atoms, 36 k-points, bands at 6 k-points): 64 s on 16 vCPUs (AMD EPYC).", "r²SCAN+SOC single point with band energies (32 atoms, 24 k-points, with a search for the band edges over many further k-points): 41 s on 16 vCPUs (AMD EPYC).", "Together these used 28 vCPU-minutes.", "Of these, the runs added for a study of the band edges with spin–orbit coupling (methods run: r²SCAN+SOC) used 11 vCPU-minutes.", "A calculation may also rest on runs that weren't added for it."]}}